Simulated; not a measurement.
{"formula": "Ca3MoO6", "space_group": "R-3", "property": "shifts of the vibrations at Γ with pressure", "method": {"name": "harmonic modes at Γ, from force constants by perturbation theory in r²SCAN, in cells with 2% less and more volume, with the shape and atoms relaxed", "program": "The DFT code, with our own scripts for the modes and their slopes", "known_error": "In our tests on 14 insulators without moments, half of 62 measured slopes, all under 10 cm⁻¹ per GPa, were met within 0.4, and nine in ten within 1.1."}, "notes": ["A Grüneisen parameter is −d ln ν/d ln V, and a slope is that times the frequency over the bulk modulus, both at zero pressure and 0 K.", "In our tests, two codes' Grüneisen parameters differed by up to 0.15 for lines above 170 cm⁻¹, and mostly by up to 0.4 for those from 90 to 150, and none under 90 was compared. For a line near 90 cm⁻¹ that pressure softens fast, they were −5.9 and −4.4.", "Polar modes are taken at their transverse frequencies.", "The remaining notes are on the crystal's structure and ground state.", "The gap in r²SCAN is typically 20 to 30% too narrow, by our tests."], "structure": {"cell": {"a": 9.346, "c": 10.939}, "sites": [["Ca", "18f", 0.0422, 0.2699, 0.2047], ["Mo", "3a", 0, 0, 0], ["Mo", "3b", 0, 0, 0.5], ["O", "18f", 0.0264, 0.1776, 0.8962], ["O", "18f", 0.027, 0.1851, 0.4037]], "relaxed_in": "r²SCAN", "starting_structure": "a calculated one from the Alexandria database"}, "values": {"highest_mode_slope_cm-1_per_GPa": 5.4, "highest_mode_gruneisen_parameter": 0.82, "least_gruneisen_parameter_of_modes_from_50_cm-1": -0.4, "modes": [{"frequency_cm-1": 112, "symmetry": "Eu", "allowed_in": "infrared", "gruneisen_parameter": 0.3, "slope_cm-1_per_GPa": 0.3, "kinetic_energy_and_motion": "Ca 47%, Mo 31%, O 22%"}, {"frequency_cm-1": 118, "symmetry": "Au", "allowed_in": "infrared", "gruneisen_parameter": -0.4, "slope_cm-1_per_GPa": -0.4, "kinetic_energy_and_motion": "Mo 48%, Ca 33%, O 19%; shifts MoO₆ groups"}, {"frequency_cm-1": 153, "symmetry": "Eu", "allowed_in": "infrared", "gruneisen_parameter": 0.8, "slope_cm-1_per_GPa": 1.0, "kinetic_energy_and_motion": "Ca 52%, Mo 28%, O 20%"}, {"frequency_cm-1": 189, "symmetry": "Eg", "allowed_in": "Raman", "gruneisen_parameter": 3.03, "slope_cm-1_per_GPa": 4.9, "kinetic_energy_and_motion": "Ca 82%, O 18%"}, {"frequency_cm-1": 195, "symmetry": "Ag", "allowed_in": "Raman", "gruneisen_parameter": 1.64, "slope_cm-1_per_GPa": 2.7, "kinetic_energy_and_motion": "Ca 93%"}, {"frequency_cm-1": 198, "symmetry": "Au", "allowed_in": "infrared", "gruneisen_parameter": 1.06, "slope_cm-1_per_GPa": 1.8, "kinetic_energy_and_motion": "Ca 71%"}, {"frequency_cm-1": 206, "symmetry": "Ag", "allowed_in": "Raman", "gruneisen_parameter": 1.16, "slope_cm-1_per_GPa": 2.0, "kinetic_energy_and_motion": "Ca 82%, O 18%"}, {"frequency_cm-1": 227, "symmetry": "Eg", "allowed_in": "Raman", "gruneisen_parameter": 1.21, "slope_cm-1_per_GPa": 2.3, "kinetic_energy_and_motion": "O 74%, Ca 26%; turns MoO₆ groups"}, {"frequency_cm-1": 229, "symmetry": "Eu", "allowed_in": "infrared", "gruneisen_parameter": 3.22, "slope_cm-1_per_GPa": 6.3, "kinetic_energy_and_motion": "Ca 46%, O 44%"}, {"frequency_cm-1": 234, "symmetry": "Au", "allowed_in": "infrared", "gruneisen_parameter": 2.1, "slope_cm-1_per_GPa": 4.2, "kinetic_energy_and_motion": "Ca 54%, Mo 38%"}, {"frequency_cm-1": 238, "symmetry": "Eg", "allowed_in": "Raman", "gruneisen_parameter": 1.48, "slope_cm-1_per_GPa": 3.0, "kinetic_energy_and_motion": "O 57%, Ca 43%"}, {"frequency_cm-1": 246, "symmetry": "Ag", "allowed_in": "Raman", "gruneisen_parameter": 1.2, "slope_cm-1_per_GPa": 2.5, "kinetic_energy_and_motion": "O 77%, Ca 23%; turns MoO₆ groups"}, {"frequency_cm-1": 252, "symmetry": "Au", "allowed_in": "infrared", "gruneisen_parameter": 1.87, "slope_cm-1_per_GPa": 4.0, "kinetic_energy_and_motion": "Ca 54%, O 41%"}, {"frequency_cm-1": 266, "symmetry": "Eg", "allowed_in": "Raman", "gruneisen_parameter": 1.99, "slope_cm-1_per_GPa": 4.5, "kinetic_energy_and_motion": "Ca 53%, O 47%"}, {"frequency_cm-1": 276, "symmetry": "Eu", "allowed_in": "infrared", "gruneisen_parameter": 1.59, "slope_cm-1_per_GPa": 3.8, "kinetic_energy_and_motion": "Ca 42%, O 31%, Mo 27%"}, {"frequency_cm-1": 296, "symmetry": "Eg", "allowed_in": "Raman", "gruneisen_parameter": 1.65, "slope_cm-1_per_GPa": 4.2, "kinetic_energy_and_motion": "Ca 89%"}, {"frequency_cm-1": 298, "symmetry": "Eu", "allowed_in": "infrared", "gruneisen_parameter": 1.8, "slope_cm-1_per_GPa": 4.6, "kinetic_energy_and_motion": "O 61%, Ca 35%"}, {"frequency_cm-1": 301, "symmetry": "Ag", "allowed_in": "Raman", "gruneisen_parameter": 1.1, "slope_cm-1_per_GPa": 2.8, "kinetic_energy_and_motion": "O 52%, Ca 48%"}, {"frequency_cm-1": 307, "symmetry": "Au", "allowed_in": "infrared", "gruneisen_parameter": 1.21, "slope_cm-1_per_GPa": 3.2, "kinetic_energy_and_motion": "O 97%; bends MoO₆ groups"}, {"frequency_cm-1": 315, "symmetry": "Ag", "allowed_in": "Raman", "gruneisen_parameter": 2.12, "slope_cm-1_per_GPa": 5.7, "kinetic_energy_and_motion": "O 53%, Ca 47%"}, {"frequency_cm-1": 317, "symmetry": "Eu", "allowed_in": "infrared", "gruneisen_parameter": 1.17, "slope_cm-1_per_GPa": 3.2, "kinetic_energy_and_motion": "O 85%; bends MoO₆ groups"}, {"frequency_cm-1": 327, "symmetry": "Au", "allowed_in": "infrared", "gruneisen_parameter": 2.01, "slope_cm-1_per_GPa": 5.6, "kinetic_energy_and_motion": "O 87%; bends MoO₆ groups"}, {"frequency_cm-1": 369, "symmetry": "Au", "allowed_in": "infrared", "gruneisen_parameter": 1.02, "slope_cm-1_per_GPa": 3.2, "kinetic_energy_and_motion": "O 65%, Mo 19%, Ca 16%; bends MoO₆ groups"}, {"frequency_cm-1": 374, "symmetry": "Eu", "allowed_in": "infrared", "gruneisen_parameter": 0.89, "slope_cm-1_per_GPa": 2.8, "kinetic_energy_and_motion": "O 52%, Mo 34%; bends MoO₆ groups"}, {"frequency_cm-1": 427, "symmetry": "Ag", "allowed_in": "Raman", "gruneisen_parameter": 0.97, "slope_cm-1_per_GPa": 3.5, "kinetic_energy_and_motion": "O 97%; bends MoO₆ groups"}, {"frequency_cm-1": 432, "symmetry": "Eu", "allowed_in": "infrared", "gruneisen_parameter": 0.8, "slope_cm-1_per_GPa": 2.9, "kinetic_energy_and_motion": "O 71%, Mo 22%; bends MoO₆ groups"}, {"frequency_cm-1": 433, "symmetry": "Eg", "allowed_in": "Raman", "gruneisen_parameter": 0.77, "slope_cm-1_per_GPa": 2.8, "kinetic_energy_and_motion": "O 98%; bends MoO₆ groups"}, {"frequency_cm-1": 435, "symmetry": "Ag", "allowed_in": "Raman", "gruneisen_parameter": 0.68, "slope_cm-1_per_GPa": 2.5, "kinetic_energy_and_motion": "O 97%; bends MoO₆ groups"}, {"frequency_cm-1": 440, "symmetry": "Au", "allowed_in": "infrared", "gruneisen_parameter": 0.57, "slope_cm-1_per_GPa": 2.1, "kinetic_energy_and_motion": "O 62%, Mo 21%, Ca 17%; bends MoO₆ groups"}, {"frequency_cm-1": 468, "symmetry": "Eg", "allowed_in": "Raman", "gruneisen_parameter": 0.92, "slope_cm-1_per_GPa": 3.6, "kinetic_energy_and_motion": "O 98%; bends MoO₆ groups"}, {"frequency_cm-1": 502, "symmetry": "Au", "allowed_in": "infrared", "gruneisen_parameter": 1.52, "slope_cm-1_per_GPa": 6.5, "kinetic_energy_and_motion": "O 80%, Mo 16%; stretches Mo–O antisymmetrically"}, {"frequency_cm-1": 534, "symmetry": "Eu", "allowed_in": "infrared", "gruneisen_parameter": 1.36, "slope_cm-1_per_GPa": 6.2, "kinetic_energy_and_motion": "O 94%; stretches Mo–O antisymmetrically"}, {"frequency_cm-1": 559, "symmetry": "Eg", "allowed_in": "Raman", "gruneisen_parameter": 1.2, "slope_cm-1_per_GPa": 5.7, "kinetic_energy_and_motion": "O 99%; stretches Mo–O antisymmetrically"}, {"frequency_cm-1": 561, "symmetry": "Au", "allowed_in": "infrared", "gruneisen_parameter": 1.2, "slope_cm-1_per_GPa": 5.7, "kinetic_energy_and_motion": "O 96%; stretches Mo–O antisymmetrically"}, {"frequency_cm-1": 573, "symmetry": "Eu", "allowed_in": "infrared", "gruneisen_parameter": 1.22, "slope_cm-1_per_GPa": 6.0, "kinetic_energy_and_motion": "O 88%; stretches Mo–O antisymmetrically"}, {"frequency_cm-1": 623, "symmetry": "Eg", "allowed_in": "Raman", "gruneisen_parameter": 1.03, "slope_cm-1_per_GPa": 5.5, "kinetic_energy_and_motion": "O 99%; stretches Mo–O antisymmetrically"}, {"frequency_cm-1": 763, "symmetry": "Ag", "allowed_in": "Raman", "gruneisen_parameter": 0.79, "slope_cm-1_per_GPa": 5.2, "kinetic_energy_and_motion": "O 99%; stretches Mo–O symmetrically"}, {"frequency_cm-1": 778, "symmetry": "Ag", "allowed_in": "Raman", "gruneisen_parameter": 0.82, "slope_cm-1_per_GPa": 5.4, "kinetic_energy_and_motion": "O 99%; stretches Mo–O symmetrically"}], "bulk_modulus_GPa": 117, "percent_change_of_axes_for_1_percent_of_volume": {"a": 0.3, "c": 0.41}}, "ground_state": {"method": "r²SCAN", "program": "dft", "energy_above_hull_meV_per_atom": 0, "magnetic_order": "none"}, "notes_on_the_results": {"notes": ["A separate calculation of its harmonic spectrum, by frozen waves, found no imaginary mode at its own wavevectors."]}, "run_times": {"this_property": ["r²SCAN relaxation in a fixed cell, 5 runs (20 atoms, 128 k-points): from 9 s (2 steps) to 14 s (4 steps) on 16 vCPUs (AMD EPYC), summing to 57 s.", "r²SCAN DFPT Γ-point phonons with their ground state, 3 runs (20 atoms, 54 k-points): 28 to 38 s each on 16 vCPUs (AMD EPYC), summing to 99 s.", "Together these used 42 vCPU-minutes."]}}